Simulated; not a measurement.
{"formula": "SrCaGa2", "space_group": "Cmcm", "property": "relaxed structure and formation energy", "method": {"name": "r²SCAN", "program": "dft", "known_error": "On alloys and other crystals with few anions or none in our tests, it missed measured formation enthalpies by 0.05 eV per atom and volumes by 1.5% on average. Its competing phases and elements may have used any of our builds. Put on one zero, their energies agreed within 0.13 meV per atom in nine of ten, but about one magnetic run in fifty ended in another state."}, "notes": ["A learned potential took the relaxation's first steps, and DFT finished it. No distortion of lower symmetry was looked for, except any that an order of spins or orbitals brings, so the crystal may be unstable against one.", "The hull is built from a list of measured and predicted phases of these elements, in the same method. Most of those were relaxed by a learned potential and then loosely by DFT, which in a few left the potential's cell as it was.", "The states at the Fermi level are averaged over about 0.1 eV.", "The formation energy is relative to fcc Sr (ferromagnetic in r²SCAN, unlike the real metal; the moments lower that metal by about 8 meV per Sr atom), fcc Ca and α-Ga."], "values": {"formation_energy_eV_per_atom": -0.476, "energy_above_hull_meV_per_atom": 43, "cohesive_energy_eV_per_atom": 2.87, "band_gap_eV": 0.0, "states_at_fermi_level_per_eV_per_atom": 0.92, "unenhanced_sommerfeld_coefficient_mJ_per_K2_per_mol_of_atoms": 2.16, "density_g_per_cm3": 3.82, "volume_Å3_per_atom": 29.02, "magnetic_order": "none", "dimensions_of_bonding": 3, "is_polar": false, "nearest_neighbours_Å": {"Ga–Ga": 2.57, "Ca–Ga": 3.22, "Sr–Ga": 3.31}, "neighbours": {"Sr": "6 Ga (4 at 3.31 and 2 at 3.57 Å), 3 Ca (1 at 3.94 and 2 at 4.00 Å) and 4 Sr at 4.26 Å", "Ca": "8 Ga (4 at 3.22 and 4 at 3.24 Å), 2 Ca at 3.79 Å and 3 Sr (1 at 3.94 and 2 at 4.00 Å)", "Ga": "2 Ga at 2.57 and 2.60 Å (112° apart), 4 Ca (2 at 3.22 and 2 at 3.24 Å) and 3 Sr (2 at 3.31 and 1 at 3.57 Å)"}, "lowest_mixture_of_other_formulas": [{"formula": "Ca8Ga7", "space_group": "P2_13", "share_of_atoms": 0.469, "formation_energy_eV_per_atom": -0.519, "structure_is_by_analogy": true}, {"formula": "Sr8Ga7", "space_group": "P2_13", "share_of_atoms": 0.365, "formation_energy_eV_per_atom": -0.481, "structure_is_from": "the Materials Project"}, {"formula": "SrGa2", "space_group": "P6/mmm", "share_of_atoms": 0.167, "formation_energy_eV_per_atom": -0.602, "structure_is_from": "the Materials Project"}], "energy_above_that_mixture_meV_per_atom": 43}, "structure": {"cell": {"a": 4.54, "b": 14.471, "c": 7.066}, "sites": [["Sr", "4c", 0, 0.2248, 0.25], ["Ca", "4c", 0, 0.9527, 0.25], ["Ga", "8f", 0, 0.4165, 0.5682]], "relaxed_in": "r²SCAN", "before_relaxation": {"source": "a calculated one from the Alexandria database", "space_group": "Cmcm", "cell": {"a": 4.287, "b": 14.925, "c": 7.252}, "sites": [["Sr", "4c", 0, 0.2284, 0.25], ["Ca", "4c", 0, 0.9523, 0.25], ["Ga", "8f", 0, 0.4139, 0.5637]]}}, "notes_on_the_results": {"notes": ["Another structure of this formula, one from Alexandria in space group Amm2, lies 18 meV per atom below the crystal. That structure has a formation energy of −0.494 eV per atom and 29.0 Å³ per atom, and is listed with 4 atoms in its primitive cell. On its own mesh of k-points, that structure's gap is zero in r²SCAN.", "No lower state came from starting with parallel or opposed spins. The first, coarse run had moments, which died in the relaxation."]}, "run_times": {"relaxation_and_ground_state": ["The learned potential PET-MAD, first guess at the structure, which DFT may not use (8 atoms): 13 s on 4 vCPUs (AMD EPYC).", "r²SCAN single point, 8 runs (8 atoms): from 10 s (144 k-points, light settings) to 32 s (144 k-points, spin-polarised, light settings) on 4 vCPUs, summing to 3.0 min.", "r²SCAN single point, 2 runs (16 atoms, 72 k-points, spin-polarised, light settings): 14 to 17 s each on 16 vCPUs (AMD EPYC).", "r²SCAN relaxation (8 atoms, 160 k-points, spin-polarised, 9 steps): 16 s on 16 vCPUs (AMD EPYC).", "r²SCAN single point with band energies (8 atoms, 192 k-points, bands at 190 k-points): 9 s on 16 vCPUs (AMD EPYC).", "Together these used 28 vCPU-minutes."]}}